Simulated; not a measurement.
{"formula": "Zr2N2Se", "space_group": "P6_3/mmc", "property": "dielectric response", "method": {"name": "r²SCAN perturbation theory, at 0 K", "program": "dft", "known_error": "In our tests against measurements, in r²SCAN, electronic permittivities over 5, in transition metals' compounds, were typically 16% too high (12 crystals), and static ones from 20 to 40 were 16% off (20, mostly measured at room temperature)."}, "notes": ["In our tests on crystals that have gaps under 1.5 eV and no Pb or Bi, the electronic permittivity was up to 40% off.", "The indices and the reflectance, at normal incidence, hold well below the gap and above the vibrations, and the polarisability is by Clausius and Mossotti's relation. A single permittivity is a mean over directions, and the single index and the reflectance follow from the mean electronic permittivity. The principal indices are listed lowest first, and the birefringence is their spread.", "Tensors have x along a and y in the plane of a and b, and a Born tensor is that of the atom at its site's listed position, with a row for each direction of the field.", "The listed frequencies are harmonic, at Γ and transverse, with each degenerate set given once. Stability away from Γ wasn't calculated."], "caution": "Some of these results are doubtful; see the notes after them.", "structure": {"cell": {"a": 3.653, "c": 13.259}, "sites": [["Zr", "4f", "1/3", "2/3", 0.0982], ["N", "4f", "1/3", "2/3", 0.5658], ["Se", "2b", 0, 0, 0.25]], "relaxed_in": "r²SCAN", "starting_structure": "a calculated one from the Materials Project"}, "values": {"static_permittivity": 22.9, "electronic_permittivity": 9.33, "ionic_permittivity": 13.6, "refractive_index": 3.06, "principal_refractive_indices": [3.023, 3.023, 3.118], "birefringence": 0.095, "reflectance_below_the_gap": 0.257, "electronic_polarisability_Å3_per_formula_unit": 13.4, "static_permittivity_tensor": [[20.6, 0, 0], [0, 20.6, 0], [0, 0, 27.6]], "electronic_permittivity_tensor": [[9.14, 0, 0], [0, 9.14, 0], [0, 0, 9.72]], "born_charges_e": [{"site": "Zr", "mean": 5.16, "tensor": [[5.06, 0, 0], [0, 5.06, 0], [0, 0, 5.34]]}, {"site": "N", "mean": -3.93, "tensor": [[-4.08, 0, 0], [0, -4.08, 0], [0, 0, -3.62]]}, {"site": "Se", "mean": -2.45, "tensor": [[-1.96, 0, 0], [0, -1.96, 0], [0, 0, -3.44]]}], "infrared_active_frequencies_cm-1": [156, 176, 477, 515], "permittivity_that_each_adds": [2.22, 4.34, 5.4, 1.63], "other_optical_frequencies_cm-1": [72, 113, 140, 160, 168, 180, 274, 287, 476, 561, 563, 570, 573, 646], "highest_polar_longitudinal_frequency_cm-1": 658}, "ground_state": {"method": "r²SCAN", "program": "dft", "energy_above_hull_meV_per_atom": 0, "magnetic_order": "none"}, "notes_on_the_results": {"notes": ["The k-mesh may be coarse for the vibrations. It wasn't refined further, since a small error in their forces would change the static permittivity by under 4%.", "Of the 13.6 that the ions add to the mean permittivity, 5.40 comes from the vibration at 477 cm⁻¹ (kinetic energy 88% N and 11% Zr), 4.34 from that at 176 cm⁻¹ (69% Se and 31% Zr) and 2.22 from that at 156 cm⁻¹ (72% Se and 26% Zr). The polar vibrations' mean frequency, weighted by what each adds and taken over inverse squares, is 228 cm⁻¹.", "The lowest optical vibration's kinetic energy is 88% Zr and 12% N, and the highest one's 87% N and 13% Zr.", "The structure's symmetry forbids piezoelectricity.", "The remaining notes are on the crystal's structure and ground state.", "Learned potentials relaxed some other structures of this formula and put them higher, and DFT didn't calculate them, so one may still be lower.", "At its size, the gap in r²SCAN is typically 20 to 40% too narrow, by our tests, and can be under half the real one."]}, "run_times": {"this_property": ["r²SCAN DFPT Γ-point phonons, permittivity and Born charges with their ground state (10 atoms, 128 k-points, 128-point k-mesh for the density and further k-points of its own for the field's response): 19 s on 16 vCPUs (AMD EPYC)."]}}